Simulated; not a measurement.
{"formula": "Ta15Nb", "space_group": "Cmmm", "property": "relaxed structure and formation energy", "method": {"name": "r²SCAN", "program": "dft", "known_error": "On alloys and other crystals with few anions or none in our tests, it missed measured formation enthalpies by 0.05 eV per atom and volumes by 1.5% on average. Its competing phases and elements may have used any of our builds. Put on one zero, their energies agreed within 0.13 meV per atom in nine of ten, but about one magnetic run in fifty ended in another state."}, "notes": ["A learned potential took the relaxation's first steps, and DFT finished it. No distortion of lower symmetry was looked for, except any that an order of spins or orbitals brings, so the crystal may be unstable against one.", "The values with spin–orbit coupling rest on a further run, with no atom moved. All the others leave it out.", "The hull is built from a list of measured and predicted phases of these elements, in the same method. Most of those were relaxed by a learned potential and then loosely by DFT, which in a few left the potential's cell as it was.", "In our tests the cohesive energies of 22 transition metals missed by 0.4 eV per atom on average, and a compound carries its elements' errors in proportion.", "The states at the Fermi level are averaged over about 0.1 eV.", "A label such as Ta1 counts that element's sites, in the structure's order.", "The formation energy is relative to bcc Ta and bcc Nb.", "Our list of phases has no other structure of this formula, so none was compared."], "values": {"formation_energy_eV_per_atom": 0.0, "energy_above_hull_meV_per_atom": 9, "cohesive_energy_eV_per_atom": 7.86, "band_gap_eV": 0.0, "states_at_fermi_level_per_eV_per_atom": 1.27, "unenhanced_sommerfeld_coefficient_mJ_per_K2_per_mol_of_atoms": 3.0, "density_g_per_cm3": 16.14, "volume_Å3_per_atom": 18.05, "magnetic_order": "none", "formation_energy_with_spin_orbit_eV_per_atom": -0.001, "band_gap_with_spin_orbit_eV": 0.0, "states_at_fermi_level_with_spin_orbit_per_eV_per_atom": 1.3, "dimensions_of_bonding": 3, "is_polar": false, "nearest_neighbours_Å": {"Ta–Nb": 2.85, "Ta–Ta": 2.85}, "neighbours": {"Ta1, Ta2 and Ta4": "14 Ta (8 at 2.85 to 2.88 and 6 at 3.28 to 3.31 Å)", "Ta3": "12 Ta (8 at 2.86 and 4 at 3.30 Å) and 2 Nb at 3.31 Å", "Ta5": "12 Ta (6 at 2.86 to 2.87 and 6 at 3.30 to 3.31 Å) and 2 Nb at 2.86 Å", "Ta6": "13 Ta (8 at 2.85 to 2.87 and 5 at 3.28 to 3.31 Å) and 1 Nb at 3.32 Å", "Ta7": "1 Nb at 2.85 Å and 13 Ta (7 at 2.85 to 2.88 and 6 at 3.28 to 3.33 Å)", "Nb": "14 Ta (8 at 2.85 to 2.86 and 6 at 3.31 to 3.32 Å)"}, "lowest_mixture_of_other_formulas": [{"formula": "Ta", "space_group": "P-42_1m", "share_of_atoms": 0.896, "formation_energy_eV_per_atom": -0.01, "lies_below_the_elements_reference": true, "structure_is_from": "the Materials Project"}, {"formula": "Ta2Nb3", "space_group": "C2/m", "share_of_atoms": 0.104, "formation_energy_eV_per_atom": -0.005, "structure_is_by_analogy": true}], "energy_above_that_mixture_meV_per_atom": 9}, "structure": {"cell": {"a": 6.615, "b": 9.347, "c": 9.342}, "sites": [["Ta", "2a", 0, 0, 0], ["Ta", "2b", 0.5, 0, 0], ["Ta", "2c", 0.5, 0, 0.5], ["Ta", "4e", 0.25, 0.25, 0], ["Ta", "4f", 0.25, 0.25, 0.5], ["Ta", "8n", 0, 0.252, 0.2488], ["Ta", "8o", 0.2482, 0, 0.251], ["Nb", "2d", 0, 0, 0.5]], "relaxed_in": "r²SCAN", "before_relaxation": {"source": "a guess, made by putting other elements into another crystal's structure, and relaxing or resizing it with learned potentials", "space_group": "Cmmm", "cell": {"a": 6.643, "b": 9.354, "c": 9.348}, "sites": [["Ta", "2a", 0, 0, 0], ["Ta", "2b", 0.5, 0, 0], ["Ta", "2c", 0.5, 0, 0.5], ["Ta", "4e", 0.25, 0.25, 0], ["Ta", "4f", 0.25, 0.25, 0.5], ["Ta", "8n", 0, 0.2517, 0.249], ["Ta", "8o", 0.249, 0, 0.2503], ["Nb", "2d", 0, 0, 0.5]]}}, "notes_on_the_results": {"notes": ["The relaxed crystal is itself among the listed phases, one built by analogy with a form of Ta₁₄NbMo.", "No lower state came from starting with parallel or opposed spins."]}, "run_times": {"relaxation_and_ground_state": ["The learned potential PET-MAD, first guess at the structure, which DFT may not use (16 atoms): 18 s on 4 vCPUs (AMD EPYC).", "r²SCAN single point, 2 runs (16 atoms): 15 s (32 k-points, spin-polarised) and 15 s (108 k-points, light settings) on 4 vCPUs (AMD EPYC).", "r²SCAN single point, 22 runs (16 atoms): from 8 s to 34 s (both of those: 108 k-points, spin-polarised, light settings) on 16 vCPUs, summing to 4.7 min.", "r²SCAN relaxation, 2 runs (16 atoms): 18 s (144 k-points, 5 steps) and 40 s (800 k-points, 4 steps) on 16 vCPUs (AMD EPYC).", "r²SCAN single point with band energies (16 atoms, 144 k-points, bands at 140 k-points): 23 s on 16 vCPUs (AMD EPYC).", "r²SCAN single point with density of states (16 atoms, 75 k-points, 600-point k-mesh for the density of states): 11 s on 16 vCPUs (AMD EPYC).", "r²SCAN+SOC single point with density of states (16 atoms, 75 k-points, 600-point k-mesh for the density of states): 41 s on 16 vCPUs (AMD EPYC).", "Together these used 1.9 vCPU-hours."]}}